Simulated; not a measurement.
{"material": "amorphous SiO₂/largely crystalline HfO₂ with an oxide layer of 75% Ti and 25% Ga", "family": "dipole layers between amorphous silica and largely crystalline hafnia", "design": {"dopant": "Ga", "codopant": "Ti", "share": 75}, "added_cations_1e14_per_cm2": {"Ga": 1.81, "Ti": 5.44}, "method": "Learned potentials made this structure. NEP89 quenched the two films, and PET-MAD relaxed them, and then, with every mass set to 25 u, melted the middle of the stack at 5000 K, held it at 3200 K for 4.5 ps, cooled it to 1400 K in 9 ps and then to 100 K, and relaxed it. r²SCAN at 500 eV (PAW, Γ point, dipole correction) then relaxed it for up to 12 steps, towards 0.12 eV/Å. Atoms tagged 0 stayed where the potentials put them, and those tagged 2 moved as one body. The undoped stacks' and crystalline oxides' values were calculated beforehand in the DFT code, with the same PAW files. A threshold shift is the vacuum step of a blank, which is the same stack with a layer of HfO₂, less this stack's.", "check_against_measurements": "This method missed its check: for six elements, differences between mean shifts were 0.32 V off, where 0.25 was allowed and predicting no change gives 0.44. That supports a large change's direction, and not its size. The other quantities are unchecked. No measured shift was compared for Ga. Measured with Ti alone, in other stacks: about +0.25 V for 1 nm of its oxide (Maeng et al., Applied Physics Letters 96, 082905, 2010).", "limits": "There is no silicon channel, gate metal or fixed charge, and the layer was put at the interface by hand. The potentials have no explicit long-range electrostatics. PET-MAD's energies favour large dipoles more than r²SCAN's do, so it probably exaggerates differences between layers. The slab's free faces can set its gap. The melt's height is fixed by an assumed volume for each oxide, which the added thickness mostly repeats.", "note": "This is one small glass. Its step scatters from glass to glass by 0.6 to 1.2 V, depending on the layer, so only the mean of many is a prediction. A state's shares are as the DFT code divides it among the atoms, and another division would give other shares.", "zero_of_the_shifts": "The blank only adds HfO₂ to HfO₂, which should shift nothing, yet its vacuum step lies 0.26 ± 0.05 V from that of the stack with no layer, for an unknown cause. So the zero of these shifts is unsure by about that much, and those from the blank were mostly more negative than the measured ones.", "threshold_shift_of_all_cells_V": {"mean": 0.003, "standard_error": 0.065, "cells": 126, "mean_from_the_stack_with_no_layer": 0.259}, "r2SCAN": {"vacuum_step_hafnia_less_silica_eV": -2.385, "slab_gap_eV": 2.822, "highest_filled_state_shares": {"O": 0.96, "Si": 0.03, "Hf": 0.0, "Ti": 0.0, "Ga": 0.01}, "lowest_empty_state_shares": {"O": 0.21, "Si": 0.0, "Hf": 0.02, "Ti": 0.76, "Ga": 0.0}, "threshold_shift_V": 0.892, "largest_force_left_eV_per_angstrom": 0.098, "dopants": {"Ga": {"effective_coordination_number": 3.72, "oxygen_bond_angstrom": 1.849, "share_of_its_oxygens_on_Si": 0.62, "share_of_its_oxygens_on_Hf": 0.12}, "Ti": {"effective_coordination_number": 4.26, "oxygen_bond_angstrom": 1.881, "share_of_its_oxygens_on_Si": 0.09, "share_of_its_oxygens_on_Hf": 0.59}}, "Si_O_Si_bridges": 45, "oxygens_on_one_Si": 6, "O_O_bonds": 0}, "HSE06_on_that_structure": {"vacuum_step_hafnia_less_silica_eV": -2.523, "slab_gap_eV": 4.118}, "structure_from_the_learned_potentials": {"cell_angstrom": [10.5, 10.5, 29.0], "elements": "O Si Si O O Si Si O O Si O O Si O O O O O Si O O O O O O O O O Si O O Si O O O Si Si O O O Si O O O Si O O Si O O Si Si Si O Si O O O O Si O O Si Si Si O Si Si O O O O Hf Hf O Hf Hf O O O Hf Hf O O O O O O O O O O Hf O O O Hf Hf Hf O O O O O O Hf O Hf O O O O O O O O O Hf Hf Hf O O O Hf O O O Hf O O Hf Hf Hf O O Hf O O Hf O O Hf O Hf Ti O O Ti O O O O O O Ti O O Ti Ga Ti O O Ti O Ga O O", "tags": "10001011111010010011000010101010111011110000100001011100011010100010011012111211221212221212222112122111222112121122222121111112121121222211112211111111111111111111111", "positions_angstrom": [[10.177, 0.114, 9.932], [2.773, 7.508, 6.125], [5.548, 6.995, 6.929], [3.584, 1.217, 7.87], [2.542, 1.704, 10.386], [3.217, 6.475, 8.636], [10.386, 5.026, 10.627], [1.921, 2.712, 12.899], [4.262, 10.266, 10.15], [4.558, 10.097, 11.772], [8.256, 2.541, 9.224], [2.497, 7.604, 7.725], [2.228, 1.438, 11.996], [8.548, 8.969, 5.967], [0.393, 4.509, 6.704], [9.903, 8.873, 11.963], [6.854, 7.806, 7.441], [10.115, 5.268, 9.067], [3.833, 1.202, 9.494], [4.381, 8.618, 12.332], [9.142, 8.653, 8.538], [6.147, 5.694, 6.168], [2.276, 0.732, 5.738], [8.913, 0.657, 7.504], [1.4, 4.495, 10.827], [10.33, 0.14, 5.36], [0.937, 0.476, 12.182], [8.212, 4.478, 7.411], [10.077, 10.415, 11.557], [4.796, 1.503, 5.588], [9.264, 3.992, 11.171], [2.027, 4.667, 6.658], [2.911, 6.588, 10.213], [8.744, 0.564, 12.154], [5.112, 2.166, 9.804], [0.05, 9.358, 8.958], [5.363, 3.753, 9.601], [9.834, 0.947, 16.595], [6.092, 10.497, 12.126], [1.625, 7.7, 12.579], [6.69, 4.342, 6.868], [7.545, 0.778, 5.244], [4.416, 7.71, 5.973], [2.776, 3.269, 6.248], [7.31, 0.749, 11.432], [5.593, 3.934, 8.011], [2.401, 5.958, 5.69], [9.656, 5.201, 7.519], [9.346, 6.672, 6.908], [7.168, 2.352, 11.617], [8.824, 0.057, 5.972], [2.865, 5.152, 11.0], [0.506, 7.817, 11.445], [0.91, 8.37, 9.936], [1.202, 10.078, 6.065], [2.55, 5.073, 8.146], [4.798, 6.534, 8.29], [10.178, 6.456, 11.29], [4.055, 4.362, 10.271], [6.364, 1.635, 6.001], [6.7, 4.402, 10.267], [6.475, 1.238, 7.583], [7.902, 3.36, 10.596], [3.366, 1.736, 6.355], [7.773, 1.135, 8.567], [0.888, 9.844, 7.656], [3.75, 4.981, 14.032], [8.456, 7.984, 7.233], [6.737, 3.186, 5.756], [3.227, 5.33, 12.538], [7.381, 0.246, 9.866], [1.851, 8.677, 5.472], [4.632, 3.054, 19.637], [4.624, 2.136, 23.33], [2.852, 8.634, 15.209], [8.182, 3.03, 19.654], [1.09, 8.361, 19.651], [2.872, 0.988, 23.754], [4.502, 4.451, 18.206], [9.929, 1.938, 19.858], [2.87, 10.054, 22.227], [6.376, 10.052, 22.225], [2.909, 7.208, 19.808], [4.623, 3.389, 21.748], [7.282, 2.341, 15.722], [6.375, 8.679, 23.695], [9.873, 8.678, 23.706], [8.134, 8.641, 21.744], [6.528, 4.47, 19.899], [2.871, 6.24, 23.756], [6.338, 9.757, 20.113], [4.623, 0.664, 21.939], [9.871, 4.798, 22.231], [8.123, 5.917, 21.936], [6.374, 0.987, 23.753], [1.537, 9.368, 17.856], [8.068, 8.281, 19.569], [4.623, 7.387, 23.327], [2.847, 5.697, 18.389], [1.115, 8.641, 21.744], [8.125, 3.391, 21.746], [9.924, 9.753, 19.808], [6.37, 7.188, 19.802], [1.187, 4.407, 18.186], [1.122, 0.668, 21.938], [2.87, 4.8, 22.234], [4.622, 5.914, 21.94], [1.19, 3.062, 19.676], [10.369, 6.047, 16.267], [6.374, 3.429, 23.701], [2.834, 9.75, 20.109], [8.125, 0.668, 21.935], [4.629, 1.609, 18.061], [8.16, 1.464, 18.25], [1.122, 3.39, 21.751], [2.869, 8.68, 23.695], [6.373, 6.239, 23.754], [8.125, 2.134, 23.329], [6.373, 4.801, 22.23], [6.235, 5.67, 18.246], [4.624, 8.639, 21.744], [2.94, 1.93, 19.927], [6.391, 5.091, 16.366], [4.64, 8.303, 19.637], [9.769, 7.196, 19.787], [2.593, 4.418, 14.981], [9.834, 4.482, 20.085], [8.124, 7.387, 23.326], [2.766, 6.575, 16.564], [9.869, 3.427, 23.705], [1.104, 7.866, 16.377], [6.334, 0.429, 18.469], [1.12, 7.388, 23.328], [2.858, 4.456, 20.151], [9.87, 6.235, 23.756], [9.873, 10.049, 22.229], [9.873, 0.984, 23.756], [1.12, 5.915, 21.94], [2.954, 0.444, 18.492], [6.373, 1.942, 19.888], [4.701, 6.979, 17.944], [9.926, 5.629, 18.301], [2.873, 3.429, 23.706], [1.122, 2.134, 23.333], [9.983, 0.637, 18.408], [5.025, 4.007, 14.022], [7.932, 4.484, 14.09], [8.018, 7.954, 16.253], [8.678, 3.946, 17.823], [9.753, 8.64, 16.31], [8.079, 6.754, 17.863], [7.67, 9.39, 17.938], [1.036, 6.939, 18.222], [4.589, 9.626, 18.115], [4.338, 7.609, 16.009], [10.109, 3.419, 15.325], [1.19, 1.474, 18.246], [8.932, 2.499, 16.418], [1.122, 3.72, 14.163], [6.552, 3.926, 15.007], [3.541, 0.628, 12.53], [4.22, 6.556, 14.414], [9.431, 5.401, 14.702], [0.201, 5.221, 13.539], [3.163, 7.948, 13.427], [8.347, 6.99, 14.843], [6.061, 8.184, 15.952]]}, "structure_after_r2SCAN": {"cell_angstrom": [10.5, 10.5, 29.0], "elements": "O Si Si O O Si Si O O Si O O Si O O O O O Si O O O O O O O O O Si O O Si O O O Si Si O O O Si O O O Si O O Si O O Si Si Si O Si O O O O Si O O Si Si Si O Si Si O O O O Hf Hf O Hf Hf O O O Hf Hf O O O O O O O O O O Hf O O O Hf Hf Hf O O O O O O Hf O Hf O O O O O O O O O Hf Hf Hf O O O Hf O O O Hf O O Hf Hf Hf O O Hf O O Hf O O Hf O Hf Ti O O Ti O O O O O O Ti O O Ti Ga Ti O O Ti O Ga O O", "tags": "10001011111010010011000010101010111011110000100001011100011010100010011012111211221212221212222112122111222112121122222121111112121121222211112211111111111111111111111", "positions_angstrom": [[10.154, 0.064, 9.984], [2.773, 7.508, 6.125], [5.548, 6.995, 6.929], [3.584, 1.217, 7.87], [2.6, 1.588, 10.353], [3.217, 6.475, 8.636], [10.442, 5.036, 10.616], [2.455, 2.584, 12.864], [4.328, 10.168, 10.001], [4.553, 9.898, 11.607], [8.287, 2.525, 9.224], [2.497, 7.604, 7.725], [2.262, 1.298, 11.934], [8.548, 8.969, 5.967], [0.393, 4.509, 6.704], [10.2, 8.91, 12.125], [6.854, 7.806, 7.441], [10.115, 5.268, 9.067], [3.897, 1.145, 9.455], [4.656, 8.364, 12.034], [9.142, 8.653, 8.538], [6.147, 5.694, 6.168], [2.276, 0.732, 5.738], [8.913, 0.657, 7.504], [1.451, 4.459, 10.816], [10.33, 0.14, 5.36], [0.724, 0.856, 12.193], [8.212, 4.478, 7.411], [10.054, 10.419, 11.613], [4.796, 1.503, 5.588], [9.323, 3.997, 11.145], [2.027, 4.667, 6.658], [2.93, 6.56, 10.218], [8.606, 0.279, 12.191], [5.162, 2.116, 9.816], [0.05, 9.358, 8.958], [5.4, 3.705, 9.595], [10.257, 0.66, 16.193], [5.931, 10.616, 12.086], [1.832, 7.623, 12.537], [6.69, 4.342, 6.868], [7.545, 0.778, 5.244], [4.416, 7.71, 5.973], [2.776, 3.269, 6.248], [7.259, 0.707, 11.428], [5.593, 3.934, 8.011], [2.401, 5.958, 5.69], [9.656, 5.201, 7.519], [9.346, 6.672, 6.908], [7.319, 2.313, 11.666], [8.824, 0.057, 5.972], [2.914, 5.111, 10.972], [0.664, 7.81, 11.454], [0.941, 8.369, 9.922], [1.202, 10.078, 6.065], [2.55, 5.073, 8.146], [4.798, 6.534, 8.29], [10.282, 6.464, 11.322], [4.079, 4.306, 10.248], [6.364, 1.635, 6.001], [6.726, 4.341, 10.291], [6.475, 1.238, 7.583], [7.966, 3.339, 10.6], [3.366, 1.736, 6.355], [7.773, 1.135, 8.567], [0.888, 9.844, 7.656], [4.167, 4.789, 13.847], [8.456, 7.984, 7.233], [6.737, 3.186, 5.756], [3.403, 5.377, 12.499], [7.356, 0.245, 9.858], [1.851, 8.677, 5.472], [5.08, 2.568, 19.3], [5.112, 1.586, 22.999], [3.311, 8.291, 14.946], [8.612, 2.56, 19.312], [1.594, 7.872, 19.327], [3.361, 0.438, 23.423], [5.02, 3.982, 17.873], [10.319, 1.41, 19.406], [3.359, 9.504, 21.896], [6.865, 9.502, 21.894], [3.441, 6.684, 19.466], [5.112, 2.839, 21.418], [7.733, 2.076, 15.208], [6.864, 8.13, 23.364], [10.362, 8.129, 23.376], [8.623, 8.091, 21.413], [6.986, 3.972, 19.601], [3.36, 5.691, 23.425], [6.808, 9.248, 19.785], [5.112, 0.115, 21.608], [10.36, 4.249, 21.9], [8.612, 5.367, 21.605], [6.863, 0.438, 23.422], [2.13, 8.849, 17.558], [8.588, 7.81, 19.262], [5.112, 6.837, 22.996], [3.342, 5.203, 18.042], [1.604, 8.091, 21.413], [8.614, 2.841, 21.416], [10.423, 9.234, 19.481], [6.909, 6.681, 19.487], [1.651, 3.912, 17.85], [1.611, 0.118, 21.607], [3.359, 4.25, 21.903], [5.111, 5.364, 21.61], [1.62, 2.525, 19.315], [10.811, 5.73, 15.996], [6.864, 2.879, 23.37], [3.333, 9.236, 19.793], [8.614, 0.118, 21.604], [5.088, 1.128, 17.745], [8.506, 1.113, 17.785], [1.611, 2.84, 21.42], [3.358, 8.13, 23.364], [6.862, 5.689, 23.423], [8.614, 1.585, 22.998], [6.862, 4.251, 21.9], [6.791, 5.17, 17.893], [5.113, 8.089, 21.413], [3.386, 1.426, 19.589], [6.85, 4.699, 15.96], [5.166, 7.777, 19.3], [10.246, 6.665, 19.495], [3.081, 4.218, 14.885], [10.327, 3.942, 19.75], [8.614, 6.837, 22.996], [3.306, 6.306, 16.35], [10.358, 2.877, 23.374], [1.617, 7.486, 16.081], [6.776, -0.031, 18.167], [1.608, 6.838, 22.997], [3.337, 3.928, 19.803], [10.359, 5.685, 23.425], [10.362, 9.499, 21.898], [10.362, 0.434, 23.425], [1.61, 5.366, 21.609], [3.416, -0.058, 18.168], [6.83, 1.435, 19.594], [5.296, 6.501, 17.613], [10.408, 5.189, 17.999], [3.362, 2.88, 23.375], [1.611, 1.584, 23.002], [10.338, 0.127, 17.926], [5.385, 3.783, 13.578], [8.347, 4.344, 13.694], [8.56, 7.7, 16.027], [8.967, 3.632, 17.534], [10.295, 8.398, 16.316], [8.566, 6.391, 17.52], [8.238, 9.055, 17.68], [1.531, 6.446, 17.932], [5.062, 9.114, 17.764], [4.874, 7.352, 15.794], [10.482, 3.202, 15.106], [1.62, 0.903, 17.918], [9.274, 2.204, 16.084], [1.564, 3.54, 14.101], [6.969, 3.65, 14.512], [3.289, 0.102, 12.374], [4.799, 6.29, 14.237], [9.834, 5.205, 14.414], [0.692, 5.024, 13.362], [3.51, 7.594, 13.152], [8.942, 6.869, 14.53], [6.618, 7.908, 15.741]]}, "run_times": ["melt and quench of 2 cells with the learned potential PET-MAD, 64 runs (167 atoms): 2,525 to 5,817 s each on 4 vCPUs (AMD EPYC, Intel Xeon).", "r²SCAN relaxation, 128 runs (167 atoms): 104 to 1,191 s each on 16 vCPUs (AMD EPYC, Intel Xeon).", "HSE06 single point, 4 runs (167 atoms): 773 to 1,158 s each on 16 vCPUs (Intel Xeon)."]}